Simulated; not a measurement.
{"formula": "Ca2CuO3", "space_group": "Immm", "property": "sound speeds, the Debye temperature, and rough estimates of the thermal conductivity", "method": {"name": "Christoffel's equation for sound, starting from the crystal as relaxed in r²SCAN+D4", "program": "dft", "run_in": "r²SCAN+D4", "by_quantity": ["Debye temperature, longitudinal speed of sound, transverse speed of sound: r²SCAN+D4, from the elastic constants"], "in_general": "The elastic constants, from strained cells in the ground state's own method, give the speeds and the Debye temperature. Cahill's model gives the conductivity of a glass, and Slack's formula a rough one for the crystal, with no scattering calculated and the anharmonicity guessed from Poisson's ratio. In our test on 51 measured crystals, with r²SCAN's elastic constants, Slack's was typically off by a factor of 2.6, either way. The ground state's own program gives the stresses. Our own scripts fit the elastic constants to them, and apply the published formulas."}, "values": {"longitudinal_sound_speed_of_a_polycrystal_in_km/s": 7.21, "shear_sound_speed_of_a_polycrystal_in_km/s": 4.1, "Debye_mean_of_the_sound_speeds_in_km/s": 4.47, "highest_sound_speed_in_any_direction_in_km/s": 8.59, "lowest_sound_speed_in_any_direction_in_km/s": 3.22, "acoustic_impedance_of_a_polycrystal_in_MRayl": 31.1, "Debye_temperature_from_the_elastic_constants_in_K": 577, "least_lattice_thermal_conductivity_at_300_K_by_Cahill's_model_in_W/(m_K)": 1.28, "lattice_thermal_conductivity_at_300_K_by_Slack's_formula_in_W/(m_K)": 18.9}, "structure": {"cell": {"a": 3.234, "b": 3.766, "c": 12.118}, "sites": [["Ca", "4i", 0, 0, 0.3504], ["Cu", "2a", 0, 0, 0], ["O", "2d", 0.5, 0, 0.5], ["O", "4i", 0, 0, 0.1605]], "relaxed_in": "r²SCAN+D4", "starting_structure": "a measured one from the Crystallography Open Database"}, "notes_on_the_results": {"notes": ["Sound, from the elastic constants by the DFT code's r²SCAN+D4: in a polycrystal 7.21 km/s lengthwise and 4.10 in shear, from a bulk modulus of 127 GPa, a shear modulus of 72.6 GPa and a density of 4.31 g/cm³. Its acoustic impedance is 31.1 MRayl.", "The three waves' speeds in km/s are 6.73, 3.37 and 3.22 along a; 8.17, 5.14 and 3.22 along b; 8.08, 5.14 and 3.37 along c. Over all directions they range from 3.22 to 8.59.", "Debye temperature: 577 K, from a mean speed of 4.47 km/s, which is over the single crystal's directions and weights the slowest waves most.", "Cahill's model gives 1.28 W/(m K) at 300 K for the conductivity that its lattice would have as a glass, which is roughly the least that it could have.", "Slack's formula gives 19 W/(m K) at 300 K, for 6 atoms in the primitive cell and a Grüneisen parameter of 1.55, which is only guessed from Poisson's ratio, 0.26. No scattering of phonons was calculated.", "A scan of these strained cells with the program dftd4 found no sharp step in D4."]}, "run_times": {"this_calculation": ["r²SCAN+D4 relaxation in a fixed cell for the elastic constants, 9 runs (12 atoms, 135 k-points, spin-polarised): from 5 s (1 step) to 15 s (4 steps) on 16 vCPUs (AMD EPYC), summing to 82 s.", "dftd4, D4 dispersion coefficients under strain (12 atoms): 2 s on 4 vCPUs (AMD EPYC).", "Together these used 22 vCPU-minutes."]}}